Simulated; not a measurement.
{"defect": "Al in place of Hf", "place": "0.7 Å into the amorphous HfO₂ from interface 2, amorphous InGa₃Zn₂O₈ over amorphous HfO₂", "stack": "amorphous HfO₂ on amorphous InGa₃Zn₂O₈", "series": ["an impurity on one Hf site of amorphous HfO₂ (at atom Hf169) in a stack of amorphous HfO₂ on amorphous InGa₃Zn₂O₈, by its element"], "model": "The clean cell has 260 atoms and is 11.0 × 11.0 Å in the plane. It repeats 14 Å of amorphous InGa₃Zn₂O₈ and 12 Å of amorphous HfO₂, with no vacuum. The periodic stack has 14 Å of amorphous InGa₃Zn₂O₈ and 12 Å of amorphous HfO₂, with two abrupt interfaces and no hydrogen. Both glasses were melted and quenched together, with walls to keep their cations from mixing, on the learned potential NEP89, and then annealed on the learned potential PET-MAD, while a restraint kept the layers from polarising along the normal. This one was chosen from 8 that r²SCAN relaxed, by their energies, gaps, built-in fields and odd coordinations. It was quenched as InGaZnO₄, and Ga then replaced half of the In, evenly in depth and on the sites with fewer neighbours. r²SCAN aged it by keeping whichever of 601 local disturbances lowered it, and relaxed its atoms and its period at a fixed area. The glass rearranged on that replacement, with atoms moving by up to 2.3 Å, so a site may have other neighbours than in the InGaZnO₄ stack. It is one model of many possible local structures.", "method": "Plane-wave PAW DFT in our DFT code, with waves that fade out about a cutoff of 510 eV and end at 561, the one k-point (¼, ¼, ¼) and 0.01 eV of Gaussian smearing. The meta-GGA r²SCAN and the screened hybrid HSE06 each relaxed all the atoms, at a fixed lattice. The learned potential PET-MAD, which knows no charge, relaxed 44 starts near this site and proposed 13 forms. Rough neutral single points, and then the relaxed states' orbitals, suggested which charges could be stable with the Fermi level between about -0.2 and 4.5 eV on HSE06's scale below. No charge past ±4 was tried, nor past ±2 in a cell that differs from the clean one only by an O atom or an added H. r²SCAN relaxed the likeliest forms, and some that were built by rule, with the charge +1, 0 or −1. In each charge that it held, it also relaxed any new form among the lowest two that another learned potential found from those forms and 32 or more distortions. That search had two rounds, whose starts and forms are counted together, repeats included. The second had more and other distortions, and handed up to twice as many forms to r²SCAN. HSE06 relaxed the lowest of them and further starts, with the charge +1, 0 or −1. Each charge's lowest state was then solved again, in every functional, with a free spin and a search for lower electronic states. A charge counts only if it stays at the defect. Its periodic images are removed by this study's own solution of Komsa and Pasquarello's model, with a Gaussian charge and a fitted dipole between layers of calculated permittivity, lined up at the far atoms. As a check, HSE06 relaxed each state again in a cell of twice the area, without that search. A layer's band edges are calculated apart, in the same functional on a k-mesh, and lined up by the potential at its inner atoms. They are the bulk material's, and lack a thin layer's confinement, though a monolayer's are those of the lone sheet. A crystal's have r²SCAN's shift from spin–orbit coupling, which nothing else has, and a glass's lie in the tails of its bands. No energy has vibrations or temperature.", "known_errors": "Against 10 measured levels of dangling bonds at Si and SiC under SiO₂, HSE06 was 0.58 eV off on average (28% of the gap). That failed our check, as it did no better between like cases than predicting no change. On Si its +1/0 levels were on average 0.31 eV too low (28%), and its 0/−1 levels 0.13 eV too high (12%). On SiC those of a C adatom over a second-layer C, which may not be the measured centre, were 2.01 eV too high (62%). Against 46 measured levels of main-group defects in bulk crystals, placed in the middle of such stacks' channels, HSE06 gave a value for 43, and was 0.13 eV off on average (7% of the gap). That missed our marks, but beat predicting no change between like cases. Against 24 measured levels of transition metals placed likewise, HSE06 was 0.18 eV off on average (13% of the gap). That passed our check. Against 9 measured levels in insulators, which are less surely assigned, HSE06 gave a value for 7, and was 0.54 eV off on average (8% of the insulator's calculated gap), mostly too low. That missed our marks, but beat predicting no change between like cases. Against 36 measured valence offsets at insulators, HSE06 was 0.73 eV off on average (36% of their size), mostly too low. That missed our marks, but beat predicting no change between like cases. HSE06's isotropic hyperfine couplings were a median of 22% from 9 measured ones. That missed our marks, but beat predicting no change between like cases. A 4×4 k-mesh moved r²SCAN's formation energies of seven defects by up to 0.03 eV (about 1%) in a stack on Si that is 12 Å wide, and a Si vacancy's by 0.18 eV (about 5%) in one of 11 Å. The search for forms had one round unless the method says two, and it can miss a lower one, above all in a glass. After one round, a harder search put some charge over 0.1 eV lower in r²SCAN in 18 of 70 random defects, by 0.55 eV on average (19% of those formation energies) and up to 1.3. After two, a third round did so in 8 of 50 others, by 0.47 eV on average (23% of those formation energies) and up to 1.0. A state with fewer than two unpaired electrons had our DFT code's light search for lower electronic states, and its standard one lowered none of 180 such states. In 139 defects, VASP's r²SCAN levels on the same structures differed by 0.02 eV on average (0.8% of the first layer's HSE06 gap).", "notes": ["In HSE06's charge +1 the stack has rebonded well beyond the defect, and an atom over 5 Å away has moved by over 1 Å. Its energy and levels include that rearrangement.", "In HSE06's charge +1 the stack's own anions have bonded to each other (O98–O186), which takes two holes. A level that makes such a bond may be the stack's own, and the search reaches it beside only some defects.", "The defect may have further levels in its own layer's wider gap, since a charge whose orbital lies in the bands of amorphous InGa₃Zn₂O₈ can't be kept on it here.", "A level within about 1 eV of an edge of amorphous HfO₂ may be that of a carrier which the glass traps by itself, beside the defect.", "In HSE06 the valence band of amorphous HfO₂ reaches into the gap of amorphous InGa₃Zn₂O₈, to 0.07 eV, so a level or a Fermi level under that lies in that band.", "In the cell of twice the area, the stack rearranged far from the defect in charge +1, so that gives no check."], "conventions": "Edges, levels and orbitals count from each functional's own valence edge of amorphous InGa₃Zn₂O₈, where that layer comes nearest to the defect. A formation energy has the Fermi level there, and exchanges atoms with fcc Al and hcp Hf. A solid element has its r²SCAN structure, a dense k-mesh, and no spin unless it's Cr, Mn, Fe, Co or Ni. A hybrid's energy for a metal is a doubtful zero, as the program often warned there of an unstable state, and its search lowered Co and Ni by 0.1 to 0.3 eV an atom. Atoms keep their numbers in the clean stack. The near atoms' places count from the defect's centre, with z across the layers. Each is at its periodic image nearest that, so a bond may cross the cell's edge. An IAO charge is an atom's charge in our DFT code's intrinsic atomic orbitals. A distortion includes any shift of whole layers against each other, which so small a cell can exaggerate.", "the_site_in_the_clean_stack_in_HSE06": {"atoms": [{"atom": "Hf169", "bonds_angstrom": ["O 1.991", "O 2.019", "O 2.087", "O 2.107", "O 2.166", "O 2.169"], "iao_charge": 1.53}]}, "band_edges_eV": {"HSE06": {"amorphous InGa₃Zn₂O₈": {"valence": 0.0, "conduction": 2.86}, "amorphous HfO₂": {"valence": 0.07, "conduction": 5.62}}, "HISS": {"amorphous InGa₃Zn₂O₈": {"valence": 0.0, "conduction": 3.81}, "amorphous HfO₂": {"valence": 0.14, "conduction": 6.49}}, "TASK": {"amorphous InGa₃Zn₂O₈": {"valence": 0.0, "conduction": 2.71}, "amorphous HfO₂": {"valence": -0.09, "conduction": 5.23}}, "r²SCAN": {"amorphous InGa₃Zn₂O₈": {"valence": 0.0, "conduction": 1.71}, "amorphous HfO₂": {"valence": -0.07, "conduction": 4.37}}}, "lowest held charges as the Fermi level rises through the gap of amorphous InGa₃Zn₂O₈": {"HSE06": ["+1", "−1"], "HISS": ["+1", "−1"], "TASK": ["+1", "−1"], "r²SCAN": ["+1", "−1"]}, "charge_transition_levels": [{"charges": "+1/0", "eV": {"HSE06": 1.75, "HISS": 2.27, "TASK": 0.53, "r²SCAN": 0.62}, "against amorphous InGa₃Zn₂O₈": {"in the gap": ["HSE06", "HISS", "TASK", "r²SCAN"]}, "in_HSE06": {"both_charges_can_be_the_lowest": false, "note": "The two charges differ in their bonds, so the distortion and any relaxation energy include that rebonding, which may have a barrier.", "from the edges of amorphous InGa₃Zn₂O₈, eV": {"over_valence": 1.75, "under_conduction": 1.12}, "from the edges of amorphous HfO₂, eV": {"over_valence": 1.68, "under_conduction": 3.88}}}, {"charges": "+1/−1", "eV": {"HSE06": 1.27, "HISS": 1.8, "TASK": 0.23, "r²SCAN": 0.31}, "against amorphous InGa₃Zn₂O₈": {"in the gap": ["HSE06", "HISS", "TASK", "r²SCAN"]}, "in_HSE06": {"both_charges_can_be_the_lowest": true, "note": "The two charges differ in their bonds, so the distortion and any relaxation energy include that rebonding, which may have a barrier.", "from the edges of amorphous InGa₃Zn₂O₈, eV": {"over_valence": 1.27, "under_conduction": 1.59}, "from the edges of amorphous HfO₂, eV": {"over_valence": 1.2, "under_conduction": 4.36}}}, {"charges": "0/−1", "eV": {"HSE06": 0.79, "HISS": 1.32, "TASK": -0.07, "r²SCAN": -0.01}, "against amorphous InGa₃Zn₂O₈": {"in the gap": ["HSE06", "HISS"], "under the valence edge": ["TASK", "r²SCAN"]}, "in_HSE06": {"both_charges_can_be_the_lowest": false, "mass_weighted_distortion_angstrom_root_u": 8.5, "note": "The two charges differ in their bonds, so the distortion and any relaxation energy include that rebonding, which may have a barrier.", "from the edges of amorphous InGa₃Zn₂O₈, eV": {"over_valence": 0.79, "under_conduction": 2.07}, "from the edges of amorphous HfO₂, eV": {"over_valence": 0.72, "under_conduction": 4.83}, "at the fixed atoms of charge 0": {"vertical_level_eV": 2.38, "relaxation_energy_eV": 1.59}, "eV in a cell of twice the area": 0.75}}], "U = E(q+1) + E(q−1) − 2E(q), in eV, by q": {"0": {"HSE06": -0.95, "HISS": -0.95, "TASK": -0.6, "r²SCAN": -0.64}}, "charge_states": [{"charge": "+1", "formation_energy_eV": {"HSE06": 2.41, "HISS": 2.12, "r²SCAN": 3.47}, "in_HSE06": {"net_spin_moment_mu_B": 0, "atoms": [{"atom": "Al261", "bonds_angstrom": {"O244": 1.757, "O86": 1.776, "O186": 1.785, "O62": 1.82, "O98": 2.035}, "iao_charge": 1.24}, {"atom": "Ga7", "bonds_angstrom": {"O133": 1.823, "O224": 1.846, "O74": 1.848, "O225": 1.896}, "bond_angles_degrees": [87.7, 91.3, 101.1, 112.9, 129.2, 129.2], "iao_charge": 1.06, "iao_charge_in_the_clean_stack": 1.06}, {"atom": "O107", "bonds_angstrom": {"Ga13": 1.999, "Hf152": 2.08, "Ga10": 2.132}, "bond_angles_degrees": [87.1, 99.9, 138.3], "iao_charge": -0.81, "iao_charge_in_the_clean_stack": -0.79}, {"atom": "Zn49", "bonds_angstrom": {"O228": 1.942, "O110": 2.007, "O96": 2.018, "O215": 2.156}, "bond_angles_degrees": [87.2, 95.6, 108.4, 117.0, 119.6, 123.6], "iao_charge": 1.48, "iao_charge_in_the_clean_stack": 1.47}, {"atom": "O98", "bonds_angstrom": {"O186": 1.476, "Al261": 2.035, "In38": 2.25, "Hf148": 2.658}, "bond_angles_degrees": [58.6, 84.9, 100.9, 108.3, 109.8, 138.2], "iao_charge": -0.5, "iao_charge_in_the_clean_stack": -0.99}, {"atom": "Zn53", "bonds_angstrom": {"O110": 1.889, "O94": 1.919, "O204": 1.921}, "bond_angles_degrees": [107.6, 121.3, 131.1], "iao_charge": 1.5, "iao_charge_in_the_clean_stack": 1.5}, {"atom": "O67", "bonds_angstrom": {"Hf152": 2.07, "Hf155": 2.137, "Hf141": 2.211}, "bond_angles_degrees": [109.1, 109.4, 111.4], "iao_charge": -0.82, "iao_charge_in_the_clean_stack": -0.92}, {"atom": "Hf145", "bonds_angstrom": {"O184": 1.966, "O219": 2.017, "O225": 2.044, "O204": 2.086, "O258": 2.146, "O224": 2.293}, "iao_charge": 1.54, "iao_charge_in_the_clean_stack": 1.54}], "new_bonds_angstrom": {"In39–O204": 2.5, "Zn49–O215": 2.16, "O62–Al261": 1.82, "O67–Hf155": 2.14, "O86–Al261": 1.78, "O98–O186": 1.48, "O98–Al261": 2.03, "Hf152–O184": 2.2, "Hf175–O189": 2.58, "Hf178–O242": 2.66, "O186–Al261": 1.79, "O244–Al261": 1.76}, "broken_bonds_angstrom": {"Ga7–O107": 2.64, "Zn49–O98": 3.09, "Zn53–O67": 3.06, "O67–Hf145": 4.16, "Hf153–O184": 3.58, "Hf155–O186": 3.69}, "largest_move_of_a_host_atom_angstrom": {"within 5 Å": 1.4, "beyond": 1.29}, "included_correction_for_periodic_images_eV": -0.01, "near_atoms_angstrom": {"Al261": [-0.57, 0.11, 0.15], "O186": [0.9, -0.26, 1.09], "O244": [-0.26, 1.33, -1.08], "O98": [-0.02, -1.34, 1.46], "O86": [-1.43, -1.14, -0.78], "O62": [-1.35, 0.98, 1.54], "O94": [1.47, -1.93, -0.75], "Hf148": [-0.27, -2.98, -0.62], "O208": [0.7, -0.43, -3.11], "Hf141": [2.51, -0.68, -2.02], "O67": [3.35, 0.25, -0.2], "Zn44": [2.38, 0.26, 2.36], "Hf149": [-0.56, 3.28, -0.68], "O189": [2.25, 1.46, -2.09], "Ga35": [-0.19, 2.2, 2.76], "In38": [-1.21, -0.75, 3.28], "Zn53": [2.49, -2.52, 0.76], "Ga31": [-2.99, 1.81, 1.18], "Hf155": [3.07, 2.37, -0.32], "O110": [2.47, -1.94, 2.56], "O133": [-2.78, -2.05, 2.28], "O74": [-2.02, -3.79, 0.18], "Ga7": [-3.41, -2.69, 0.69], "O224": [-4.16, -1.77, -0.73], "O228": [-0.51, -2.7, 4.05], "O184": [4.4, -1.57, -1.51], "Zn49": [1.27, -3.25, 3.52], "Ga10": [-4.18, -0.82, 2.78], "Hf152": [5.35, -0.24, -0.03], "O204": [3.71, -3.87, 0.16], "Ga13": [4.26, -2.01, 3.17], "O107": [5.32, -1.64, 1.51], "O258": [-4.0, -4.09, -2.09], "O96": [1.73, -5.11, 2.88], "O225": [-4.67, -4.06, 0.37], "Hf145": [5.22, -3.33, -1.18], "O219": [4.11, -4.64, -2.24], "O215": [1.89, -3.88, 5.48]}}, "higher_forms_without_the_electronic_search": {"r²SCAN": [{"eV_higher": 0.76, "net_spin_moment_mu_B": 0, "new_bonds_angstrom": {"Zn49–O215": 2.2, "O62–O98": 1.46, "O86–Al261": 1.97, "O94–Al261": 1.84, "O98–Al261": 1.9, "O186–Al261": 1.86, "O244–Al261": 1.78}, "broken_bonds_angstrom": {"In38–O62": 2.84, "Ga40–O123": 2.77, "Zn49–O98": 4.39, "O67–Hf145": 3.08, "O98–Hf148": 3.67}}]}}, {"charge": "0", "formation_energy_eV": {"HSE06": 4.16, "HISS": 4.39, "r²SCAN": 4.09}, "in_HSE06": {"net_spin_moment_mu_B": 1, "atoms": [{"atom": "Al261", "bonds_angstrom": {"O244": 1.83, "O186": 1.845, "O86": 1.937, "O94": 1.979, "O98": 2.026, "O62": 2.141}, "iao_charge": 1.17}, {"atom": "O98", "bonds_angstrom": {"Al261": 2.026, "In38": 2.226, "Hf148": 2.371}, "bond_angles_degrees": [86.7, 107.5, 147.8], "iao_charge": -0.5, "iao_charge_in_the_clean_stack": -0.99}, {"atom": "Zn49", "bonds_angstrom": {"O228": 1.951, "O96": 1.967, "O110": 1.998}, "bond_angles_degrees": [116.0, 117.3, 121.5], "iao_charge": 1.48, "iao_charge_in_the_clean_stack": 1.47}, {"atom": "O67", "bonds_angstrom": {"Hf152": 1.974, "Zn53": 2.029, "Hf141": 2.184}, "bond_angles_degrees": [92.5, 124.8, 136.3], "iao_charge": -0.92, "iao_charge_in_the_clean_stack": -0.92}, {"atom": "Hf145", "bonds_angstrom": {"O184": 1.989, "O219": 2.034, "O204": 2.046, "O225": 2.122, "O258": 2.128, "O224": 2.289}, "iao_charge": 1.54, "iao_charge_in_the_clean_stack": 1.54}, {"atom": "O125", "bonds_angstrom": {"Hf162": 2.028, "Zn50": 2.035, "In39": 2.146}, "bond_angles_degrees": [92.9, 117.3, 129.5], "iao_charge": -0.94, "iao_charge_in_the_clean_stack": -0.94}, {"atom": "Hf155", "bonds_angstrom": {"O256": 2.01, "O189": 2.055, "O230": 2.123, "O186": 2.168, "O106": 2.21, "O192": 2.235}, "iao_charge": 1.56, "iao_charge_in_the_clean_stack": 1.55}], "new_bonds_angstrom": {"O62–Al261": 2.14, "O86–Al261": 1.94, "O94–Al261": 1.98, "O98–Al261": 2.03, "O186–Al261": 1.84, "O244–Al261": 1.83}, "broken_bonds_angstrom": {"Zn49–O98": 3.07, "O67–Hf145": 3.15, "O125–Hf155": 2.95}, "largest_move_of_a_host_atom_angstrom": {"within 5 Å": 0.7, "beyond": 0.32}, "hirshfeld_spins": {"O98": 0.81}, "hyperfine_couplings_MHz": [{"atom": "O98", "isotope": "O-17", "isotropic": -48.3, "principal_values": [-309.7, 81.6, 83.2]}, {"atom": "O86", "isotope": "O-17", "isotropic": -15.5, "principal_values": [-38.0, -4.4, -4.1]}, {"atom": "Al261", "isotope": "Al-27", "isotropic": -16.3, "principal_values": [-17.3, -17.1, -14.4]}, {"atom": "O133", "isotope": "O-17", "isotropic": -6.3, "principal_values": [-16.9, -1.0, -0.9]}], "localised_orbitals": [{"eV": 2.05, "spin": "down", "filling": 0.0, "share_on_the_near_atoms": 0.89, "largest_shares": {"O98": 0.75}}], "included_correction_for_periodic_images_eV": -0.01, "near_atoms_angstrom": {"Al261": [0.0, 0.0, 0.0], "O244": [-0.29, 1.33, -1.22], "O186": [1.44, 0.89, 0.74], "O86": [-1.44, -1.05, -0.75], "O94": [1.13, -1.44, -0.75], "O98": [-0.19, -1.52, 1.32], "O62": [-1.15, 0.94, 1.54], "Hf148": [-0.41, -2.95, -0.56], "Zn53": [2.56, -2.0, 0.55], "O189": [2.45, 1.2, -1.88], "Hf149": [-0.64, 3.25, -0.68], "O208": [0.71, -0.39, -3.29], "Zn44": [2.4, 0.38, 2.39], "In38": [-1.11, -0.69, 3.17], "Ga35": [-0.07, 2.2, 2.67], "Ga31": [-2.79, 1.81, 1.24], "Hf141": [2.6, -0.85, -2.27], "Hf155": [2.83, 2.27, -0.17], "O67": [3.72, -0.64, -0.4], "O110": [2.48, -1.82, 2.45], "O256": [1.56, 3.79, -0.51], "O230": [3.14, 2.4, 1.93], "O224": [-4.28, -1.74, -0.79], "O228": [-0.39, -2.61, 4.04], "Zn49": [1.36, -3.18, 3.39], "O204": [3.43, -3.45, -0.36], "O192": [5.0, 1.89, 0.21], "Hf152": [-5.43, -0.18, 0.11], "O106": [4.06, 3.15, -1.79], "O184": [4.54, -1.76, -2.66], "Zn50": [2.74, 4.28, 2.32], "Hf162": [2.53, -5.28, -0.83], "O96": [1.72, -5.06, 2.93], "O258": [-4.05, -4.1, -2.17], "O125": [3.69, 4.97, 0.66], "Hf145": [5.14, -3.24, -1.47], "O225": [-4.88, -4.04, 0.23], "O219": [4.13, -4.77, -2.36], "In39": [5.23, -5.08, 1.81]}}, "change of HSE06's formation energy in a cell of twice the area, eV": 0.0}, {"charge": "−1", "formation_energy_eV": {"HSE06": 4.95, "HISS": 5.71, "r²SCAN": 4.08}, "in_HSE06": {"net_spin_moment_mu_B": 0, "atoms": [{"atom": "Al261", "bonds_angstrom": {"O244": 1.794, "O186": 1.836, "O86": 1.918, "O94": 1.919, "O62": 2.054}, "iao_charge": 1.18}, {"atom": "O67", "bonds_angstrom": {"Hf152": 1.974, "Zn53": 2.017, "Hf141": 2.176}, "bond_angles_degrees": [91.0, 123.6, 138.8], "iao_charge": -0.92, "iao_charge_in_the_clean_stack": -0.92}, {"atom": "Hf145", "bonds_angstrom": {"O184": 1.991, "O219": 2.028, "O204": 2.047, "O225": 2.128, "O258": 2.131, "O224": 2.29}, "iao_charge": 1.54, "iao_charge_in_the_clean_stack": 1.54}], "new_bonds_angstrom": {"O62–Al261": 2.05, "O86–Al261": 1.92, "O94–Al261": 1.92, "O186–Al261": 1.84, "O244–Al261": 1.79}, "broken_bonds_angstrom": {"O67–Hf145": 3.15}, "largest_move_of_a_host_atom_angstrom": {"within 5 Å": 0.3, "beyond": 0.18}, "included_correction_for_periodic_images_eV": 0.07, "near_atoms_angstrom": {"Al261": [0.03, 0.05, -0.09], "O186": [1.46, 0.89, 0.72], "O244": [-0.27, 1.36, -1.28], "O86": [-1.43, -1.01, -0.72], "O94": [1.12, -1.37, -0.79], "O62": [-1.09, 0.83, 1.45], "O98": [-0.02, -2.04, 1.46], "Hf148": [-0.41, -2.91, -0.42], "In38": [-1.03, -0.85, 2.93], "Zn53": [2.55, -1.92, 0.49], "O189": [2.45, 1.22, -1.91], "Hf149": [-0.64, 3.26, -0.7], "Ga35": [-0.01, 2.13, 2.66], "Zn44": [2.43, 0.35, 2.37], "O208": [0.72, -0.36, -3.33], "Ga31": [-2.74, 1.74, 1.22], "Hf141": [2.61, -0.82, -2.29], "O67": [3.74, -0.59, -0.45], "O224": [-4.28, -1.75, -0.79], "O204": [3.39, -3.43, -0.39], "Hf152": [-5.41, -0.19, 0.12], "O184": [4.55, -1.76, -2.68], "O258": [-4.07, -4.11, -2.17], "Hf145": [5.12, -3.24, -1.48], "O225": [-4.91, -4.06, 0.23], "O219": [4.13, -4.76, -2.38]}}, "change of HSE06's formation energy in a cell of twice the area, eV": -0.04}], "to_add_to_HSE06's_formation_energies_eV": {"with Hf from amorphous HfO₂ that is in equilibrium with the element O": -10.39}, "agreement_of_the_functionals": {"formation_energies_of_one_sign": "3 of 3"}, "run_times": ["r²SCAN relaxation in our DFT code (260 atoms): 227 s on 16 vCPUs (AMD EPYC).", "search of the defect's forms with the learned potential PET-MAD, 2 runs (260 atoms): 199 to 281 s each on 16 vCPUs (AMD EPYC, Intel Xeon).", "r²SCAN single point with a search for lower states in our DFT code (260 atoms): 201 s on 32 vCPUs (AMD EPYC).", "r²SCAN rough single points on the proposed forms in our DFT code, 4 runs (260 atoms): 168 to 375 s each on 16 vCPUs (AMD EPYC 9755, Intel Xeon 6975P-C).", "r²SCAN relaxation in our DFT code, 15 runs (260 atoms): 16 to 61 s each on one H100.", "relaxations with a learned potential, and not DFT, 4 runs (260 atoms): 9 to 16 s each on one shared H100.", "r²SCAN single point with a search for lower states in our DFT code, 3 runs (260 atoms): 19 to 33 s each on one H100.", "HSE06 relaxation in our DFT code (260 atoms): 405 s on 32 vCPUs (AMD EPYC).", "HSE06 single point with a search for lower states in our DFT code (260 atoms): 1,134 s on 32 vCPUs (AMD EPYC).", "HSE06 relaxation in our DFT code, 7 runs (260 to 520 atoms): 23 to 183 s each on one H100.", "HSE06 single point with a search for lower states in our DFT code, 4 runs (260 atoms): 63 to 81 s each on one H100.", "HISS single point with a search for lower states in our DFT code, 3 runs (260 atoms): 84 to 93 s each on one H100.", "HISS single point with a search for lower states in our DFT code (260 atoms): 1,857 s on 32 vCPUs (Intel Xeon).", "TASK single point with a search for lower states in our DFT code, 3 runs (260 atoms): 20 to 31 s each on one H100.", "TASK single point with a search for lower states in our DFT code (260 atoms): 219 s on 32 vCPUs (AMD EPYC).", "HSE06 relaxation in our DFT code (520 atoms): 54 s on one H200."]}